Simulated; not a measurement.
{"formula": "La5AsS4", "space_group": "I4/mmm", "property": "relaxed structure and formation energy", "method": {"name": "r²SCAN+rVV10", "program": "dft", "known_error": "On compounds with a large volume per atom in our tests, it missed measured formation enthalpies by 0.06 eV per atom and volumes by 1.7% on average. Its competing phases and elements may have used one too. Put on one zero, their energies agreed within 0.13 meV per atom in nine of ten, but about one magnetic run in fifty ended in another state."}, "notes": ["A learned potential took the relaxation's first steps, and DFT finished it. No distortion of lower symmetry was looked for, except any that an order of spins or orbitals brings, so the crystal may be unstable against one.", "The hull is built from a list of measured and predicted phases of these elements, in the same method. Most of those were relaxed by a learned potential and then loosely by DFT, which in a few left the potential's cell as it was.", "The states at the Fermi level are averaged over about 0.1 eV.", "A label such as La1 counts that element's sites, in the structure's order.", "The formation energy is relative to double hcp La, grey As and orthorhombic S₈.", "Our list of phases has no other structure of this formula, so none was compared."], "structure": {"cell": {"a": 4.195, "c": 29.65}, "sites": [["La", "2a", 0, 0, 0], ["La", "4e", 0, 0, 0.2007], ["La", "4e", 0, 0, 0.3983], ["As", "2b", 0, 0, 0.5], ["S", "4e", 0, 0, 0.101], ["S", "4e", 0, 0, 0.2994]], "relaxed_in": "r²SCAN+rVV10", "before_relaxation": {"source": "a calculated one from the Alexandria database", "space_group": "I4/mmm", "cell": {"a": 4.205, "c": 29.713}, "sites": [["La", "2a", 0, 0, 0], ["La", "4e", 0, 0, 0.2011], ["La", "4e", 0, 0, 0.3985], ["As", "2b", 0, 0, 0.5], ["S", "4e", 0, 0, 0.1012], ["S", "4e", 0, 0, 0.2996]]}}, "values": {"formation_energy_eV_per_atom": -2.343, "energy_above_hull_meV_per_atom": 8, "cohesive_energy_eV_per_atom": 5.99, "band_gap_eV": 0.0, "states_at_fermi_level_per_eV_per_atom": 0.46, "unenhanced_sommerfeld_coefficient_mJ_per_K2_per_mol_of_atoms": 1.09, "density_g_per_cm3": 5.71, "volume_Å3_per_atom": 26.09, "magnetic_order": "none", "dimensions_of_bonding": 3, "is_polar": false, "nearest_neighbours_Å": {"La–S": 2.93, "La–As": 2.97}, "neighbours": {"La1": "4 As at 2.97 Å and 2 S at 3.00 Å [LaAs₄S₂ octahedron]", "La2": "6 S (1 at 2.93, 1 at 2.96 and 4 at 2.97 Å) [LaS₆ octahedron]", "La3": "5 S (1 at 2.93 and 4 at 2.97 Å) and 1 As at 3.02 Å [LaS₅As octahedron]", "As": "6 La (4 at 2.97 and 2 at 3.02 Å)", "S1": "6 La (1 at 2.96, 4 at 2.97 and 1 at 3.00 Å)", "S2": "6 La (2 at 2.93 and 4 at 2.97 Å)"}, "lowest_mixture_of_other_formulas": [{"formula": "La3AsS2", "space_group": "Immm", "share_of_atoms": 0.6, "formation_energy_eV_per_atom": -2.275, "structure_is_from": "Alexandria"}, {"formula": "LaS", "space_group": "Fm-3m", "share_of_atoms": 0.4, "formation_energy_eV_per_atom": -2.466, "structure_is_from": "the Materials Project"}], "energy_above_that_mixture_meV_per_atom": 8}, "notes_on_the_results": {"notes": ["Through its 4 As and 2 S, La1 shares edges with 12 La, and corners with 6 La (La–As/S–La 180°). Through its 6 S, La2 shares edges with 12 La, and corners with 6 La (La–S–La 180°). Through its 1 As and 5 S, La3 shares edges with 12 La, and corners with 6 La (La–S/As–La 179 to 180°).", "The relaxed crystal is itself among the listed phases, one from Alexandria.", "No lower state came from starting with parallel or opposed spins."]}, "run_times": {"relaxation_and_ground_state": ["The learned potential PET-MAD, first guess at the structure, which DFT may not use (10 atoms): 14 s on 4 vCPUs (AMD EPYC).", "r²SCAN+rVV10 single point, 10 runs (10 atoms): from 11 s (144 k-points, light settings) to 34 s (144 k-points, spin-polarised, light settings) on 4 vCPUs (AMD EPYC), summing to 3.1 min.", "r²SCAN+rVV10 single point, 3 runs (20 atoms, spin-polarised, light settings): from 14 s (72 k-points) to 22 s (100 k-points) on 16 vCPUs (AMD EPYC), summing to 51 s.", "r²SCAN+rVV10 relaxation (10 atoms, 243 k-points, 4 steps): 11 s on 16 vCPUs (AMD EPYC).", "r²SCAN+rVV10 single point with band energies (10 atoms, 200 k-points, bands at 106 k-points): 19 s on 16 vCPUs (AMD EPYC).", "Together these used 35 vCPU-minutes."]}}